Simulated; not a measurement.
{"formula": "C18H17IO3", "space_group": "P2_1", "property": "electric field gradients and quadrupole couplings", "method": {"name": "r²SCAN+rVV10", "program": "dft", "known_error": "In our tests on 74 crystals, 83 quadrupole couplings of various elements lay typically 10% from the measured ones, and within 25% four times in five, though small ones can be far off."}, "notes": ["The gradients are for atoms at rest. Vzz is the tensor's principal value of largest size. A coupling is the size of eQVzz/h, for the isotope's tabulated quadrupole moment Q (Stone, IAEA, INDC(NDS)-0833, 2021). A site's number counts its element's sites in the structure's order.", "Spin–orbit coupling is left out, which can move the gradients at and beside I. In our tests it moved some heavy elements' by next to nothing, and Bi's in Bi₂Se₃ by over half.", "Our tests had no ²H. Where water or a CH₃, NH₃ or NH₄ group turns, a measured coupling is an average, and can be far smaller."], "caution": "Some of these results are doubtful; see the notes after them.", "values": {"sites": {"C1": {"Vzz_1e21_V_per_m2": 3.57, "asymmetry": 0.09}, "C2": {"Vzz_1e21_V_per_m2": 2.12, "asymmetry": 0.43}, "C3": {"Vzz_1e21_V_per_m2": 0.6, "asymmetry": 0.89}, "C4": {"Vzz_1e21_V_per_m2": 3.46, "asymmetry": 0.14}, "C5": {"Vzz_1e21_V_per_m2": 1.21, "asymmetry": 0.3}, "C6": {"Vzz_1e21_V_per_m2": 2.92, "asymmetry": 0.09}, "C7": {"Vzz_1e21_V_per_m2": 1.01, "asymmetry": 0.95}, "C8": {"Vzz_1e21_V_per_m2": 5.22, "asymmetry": 0.19}, "C9": {"Vzz_1e21_V_per_m2": 0.53, "asymmetry": 0.64}, "C10": {"Vzz_1e21_V_per_m2": 2.55, "asymmetry": 0.24}, "C11": {"Vzz_1e21_V_per_m2": 3.53, "asymmetry": 0.07}, "C12": {"Vzz_1e21_V_per_m2": 1.36, "asymmetry": 0.37}, "C13": {"Vzz_1e21_V_per_m2": 1.71, "asymmetry": 0.12}, "C14": {"Vzz_1e21_V_per_m2": -3.01, "asymmetry": 0.25}, "C15": {"Vzz_1e21_V_per_m2": 4.32, "asymmetry": 0.07}, "C16": {"Vzz_1e21_V_per_m2": 3.08, "asymmetry": 0.82}, "C17": {"Vzz_1e21_V_per_m2": 1.47, "asymmetry": 0.16}, "C18": {"Vzz_1e21_V_per_m2": -2.95, "asymmetry": 0.54}, "H1": {"Vzz_1e21_V_per_m2": 2.73, "asymmetry": 0.04, "isotope": "2H", "quadrupole_coupling_size_MHz": 0.189, "highest_NQR_line_MHz": 0.143}, "H2": {"Vzz_1e21_V_per_m2": 2.75, "asymmetry": 0.03, "isotope": "2H", "quadrupole_coupling_size_MHz": 0.19, "highest_NQR_line_MHz": 0.144}, "H3": {"Vzz_1e21_V_per_m2": 2.87, "asymmetry": 0.03, "isotope": "2H", "quadrupole_coupling_size_MHz": 0.198, "highest_NQR_line_MHz": 0.15}, "H4": {"Vzz_1e21_V_per_m2": 2.8, "asymmetry": 0.01, "isotope": "2H", "quadrupole_coupling_size_MHz": 0.193, "highest_NQR_line_MHz": 0.146}, "H5": {"Vzz_1e21_V_per_m2": 2.63, "asymmetry": 0.02, "isotope": "2H", "quadrupole_coupling_size_MHz": 0.182, "highest_NQR_line_MHz": 0.138}, "H6": {"Vzz_1e21_V_per_m2": 2.81, "asymmetry": 0.02, "isotope": "2H", "quadrupole_coupling_size_MHz": 0.194, "highest_NQR_line_MHz": 0.146}, "H7": {"Vzz_1e21_V_per_m2": 2.75, "asymmetry": 0.03, "isotope": "2H", "quadrupole_coupling_size_MHz": 0.19, "highest_NQR_line_MHz": 0.144}, "H8": {"Vzz_1e21_V_per_m2": 2.86, "asymmetry": 0.06, "isotope": "2H", "quadrupole_coupling_size_MHz": 0.198, "highest_NQR_line_MHz": 0.151}, "H9": {"Vzz_1e21_V_per_m2": 2.73, "asymmetry": 0.04, "isotope": "2H", "quadrupole_coupling_size_MHz": 0.189, "highest_NQR_line_MHz": 0.144}, "H10": {"Vzz_1e21_V_per_m2": 2.86, "asymmetry": 0.07, "isotope": "2H", "quadrupole_coupling_size_MHz": 0.198, "highest_NQR_line_MHz": 0.152}, "H11": {"Vzz_1e21_V_per_m2": 2.85, "asymmetry": 0.05, "isotope": "2H", "quadrupole_coupling_size_MHz": 0.197, "highest_NQR_line_MHz": 0.15}, "H12": {"Vzz_1e21_V_per_m2": 2.95, "asymmetry": 0.11, "isotope": "2H", "quadrupole_coupling_size_MHz": 0.204, "highest_NQR_line_MHz": 0.159}, "H13": {"Vzz_1e21_V_per_m2": 3.13, "asymmetry": 0.14, "isotope": "2H", "quadrupole_coupling_size_MHz": 0.216, "highest_NQR_line_MHz": 0.17}, "H14": {"Vzz_1e21_V_per_m2": 2.67, "asymmetry": 0.07, "isotope": "2H", "quadrupole_coupling_size_MHz": 0.185, "highest_NQR_line_MHz": 0.142}, "H15": {"Vzz_1e21_V_per_m2": 2.68, "asymmetry": 0.08, "isotope": "2H", "quadrupole_coupling_size_MHz": 0.185, "highest_NQR_line_MHz": 0.143}, "H16": {"Vzz_1e21_V_per_m2": 2.88, "asymmetry": 0.08, "isotope": "2H", "quadrupole_coupling_size_MHz": 0.199, "highest_NQR_line_MHz": 0.153}, "H17": {"Vzz_1e21_V_per_m2": 2.8, "asymmetry": 0.09, "isotope": "2H", "quadrupole_coupling_size_MHz": 0.193, "highest_NQR_line_MHz": 0.149}, "O1": {"Vzz_1e21_V_per_m2": -16.4, "asymmetry": 0.12, "isotope": "17O", "quadrupole_coupling_size_MHz": 10.2, "highest_NQR_line_MHz": 3.04}, "O2": {"Vzz_1e21_V_per_m2": 15.0, "asymmetry": 0.72, "isotope": "17O", "quadrupole_coupling_size_MHz": 9.26, "highest_NQR_line_MHz": 2.57}, "O3": {"Vzz_1e21_V_per_m2": 17.7, "asymmetry": 0.72, "isotope": "17O", "quadrupole_coupling_size_MHz": 11.0, "highest_NQR_line_MHz": 3.04}, "I": {"Vzz_1e21_V_per_m2": 104, "asymmetry": 0.04, "Vzz_axis": "towards a neighbouring C", "isotope": "127I", "quadrupole_coupling_size_MHz": 1730, "highest_NQR_line_MHz": 519}}}, "structure": {"cell": {"a": 9.571, "b": 6.902, "c": 11.591, "beta": 92.21}, "sites": [["C", "2a", 0.0096, 0.005, 0.1281], ["C", "2a", 0.0172, 0.3462, 0.8011], ["C", "2a", 0.0349, 0.5048, 0.2655], ["C", "2a", 0.0625, 0.6761, 0.1905], ["C", "2a", 0.0596, 0.2351, 0.5338], ["C", "2a", 0.1157, 0.9983, 0.0506], ["C", "2a", 0.1149, 0, 0.6945], ["C", "2a", 0.1285, 0.3661, 0.7166], ["C", "2a", 0.1582, 0.1929, 0.6392], ["C", "2a", 0.1695, 0.6721, 0.1122], ["C", "2a", 0.1966, 0.831, 0.0432], ["C", "2a", 0.3105, 0.186, 0.6057], ["C", "2a", 0.3423, 0.1736, 0.4886], ["C", "2a", 0.4098, 0.6594, 0.4672], ["C", "2a", 0.4049, 0.1671, 0.2537], ["C", "2a", 0.4249, 0.1863, 0.6839], ["C", "2a", 0.4379, 0.6727, 0.3511], ["C", "2a", 0.4778, 0.1631, 0.4514], ["H", "2a", 0.0476, 0.7574, 0.4405], ["H", "2a", 0.0587, 0.3715, 0.2192], ["H", "2a", 0.0561, 0.6317, 0.8649], ["H", "2a", 0.0579, 0.1139, 0.4733], ["H", "2a", 0.1093, 0.5099, 0.34], ["H", "2a", 0.0942, 0.3651, 0.4902], ["H", "2a", 0.128, 0.8845, 0.6317], ["H", "2a", 0.135, 0.1214, -0.0047], ["H", "2a", 0.1859, 0.9663, 0.768], ["H", "2a", 0.2311, 0.541, 0.1039], ["H", "2a", 0.2799, 0.8241, 0.9825], ["H", "2a", 0.2578, 0.1752, 0.4243], ["H", "2a", 0.2702, 0.6053, 0.5798], ["H", "2a", 0.3352, 0.0418, 0.2589], ["H", "2a", 0.3445, 0.301, 0.2619], ["H", "2a", 0.3506, 0.6742, 0.2889], ["H", "2a", 0.4556, 0.1652, 0.1713], ["O", "2a", 0.1833, 0.5241, 0.7013], ["O", "2a", 0.2763, 0.6473, 0.4988], ["O", "2a", 0.4857, 0.6582, 0.6604], ["I", "2a", 0.406, 0.2123, 0.8647]], "relaxed_in": "r²SCAN+rVV10", "starting_structure": "a measured one from the Crystallography Open Database"}, "ground_state": {"method": "r²SCAN+rVV10", "program": "dft", "energy_above_hull_meV_per_atom": 193, "magnetic_order": "none"}, "notes_on_the_results": {"notes": ["Among the atoms of I, Vzz lies along 2 different directions.", "By Löwdin's projections, I's p orbital along the axis of Vzz holds 1.15 electrons, and the two across it 1.94 each on average. These counts move charge from anions to cations, so they compare only between sites with like neighbours, and to about 0.03 electron. In our tests such counts followed large changes of a gradient, but not always those of about 10%.", "Where the asymmetry is near 1, Vzz's sign and axis say little.", "The remaining notes are on the crystal's structure and ground state.", "In our tests on crystals of molecules, so narrow a gap in r²SCAN+rVV10 was typically 25 to 40% narrower than HSE06's, which may itself be too narrow."]}, "run_times": {"this_property": ["r²SCAN+rVV10 single point with electric field gradients (78 atoms, 48 k-points): 33 s on 16 vCPUs (AMD EPYC).", "r²SCAN+rVV10 single point (78 atoms, 48 k-points): 83 s on 16 vCPUs (Intel Xeon).", "Together these used 31 vCPU-minutes."]}}